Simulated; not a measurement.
{"formula": "BaLaMn2O5", "space_group": "P4/mmm", "property": "magnetic ground state among collinear orders", "method": {"name": "r²SCAN+U (U = 1.7 eV on Mn)", "program": "dft", "known_error": "On oxides and halides with a U in our tests, it told rightly whether a magnet has a net moment or is an antiferromagnet in 158 of 184, missed measured ordered moments by 0.3 μB on average, and gave an order to 10 of 11 that really have none. Its competing phases and elements may have used any of our builds. Put on one zero, their energies agreed within 0.13 meV per atom in nine of ten, but about one magnetic run in fifty ended in another state."}, "notes": ["The moments are spins alone, and a site's is that within a sphere whose radius is about 0.4 of its atom's shortest bond."], "caution": "Some of these results are doubtful; see the notes after them.", "structure": {"cell": {"a": 4.002, "c": 7.776}, "sites": [["Ba", "1a", 0, 0, 0], ["La", "1b", 0, 0, 0.5], ["Mn", "2h", 0.5, 0.5, 0.2577], ["O", "1c", 0.5, 0.5, 0], ["O", "4i", 0, 0.5, 0.301]], "relaxed_in": "r²SCAN+U (U = 1.7 eV on Mn)", "starting_structure": "a calculated one from the Alexandria database"}, "values": {"magnetic_order": "antiferromagnetic", "kind_of_order_is_decided_in_this_method": false, "net_moment_μB_per_formula_unit": 0.0, "site_moments_μB": {"Mn": [3.68, -3.68]}, "list_of_orders": [{"order": "the ground state's order (spins opposed in all of the Mn–Mn pairs at 3.81 Å, none at 4.00 Å and all at 4.04 Å)", "energy_meV_per_magnetic_atom": -69}, {"order": "spins opposed in none of the Mn–Mn pairs at 3.81 Å, none at 4.00 Å and all at 4.04 Å", "energy_meV_per_magnetic_atom": -41}, {"order": "spins opposed in all of the Mn–Mn pairs at 3.81 Å, none at 4.00 Å and none at 4.04 Å", "energy_meV_per_magnetic_atom": -28}, {"order": "parallel spins", "energy_meV_per_magnetic_atom": 0}, {"order": "spins opposed in all of the Mn–Mn pairs at 3.81 Å, all at 4.00 Å and all at 4.04 Å", "energy_meV_per_magnetic_atom": 162}]}, "ground_state": {"method": "r²SCAN+U", "program": "dft", "energy_above_hull_meV_per_atom": 0}, "notes_on_the_results": {"notes": ["By their coarse meshes of k-points, the list's energies can be several meV off.", "Spins are opposed in all of the Mn–Mn pairs at 3.77 Å and in 1/5 at 4.00 Å. The spins form alternating (001) layers, 3.8 to 4.0 Å apart. The pairs that O bridges at over 140° are Mn–O–Mn at 4.00 Å (161 to 180°), 1/5 opposed.", "This is the lowest state found from 12 collinear starts. The list's distances and energies, per Mn, are from rougher runs with fewer k-points, on the structure relaxed from parallel spins. With the two compared states relaxed and with the full k-points, this state lies 85 meV per Mn below parallel spins. The list leaves out further states, from +6.1 up.", "The electrons with a U may settle in several states, and this is the lowest that a search found in this cell.", "The crystal comes out as a metal with its U, which suits insulators: a U favours moments, and an order of charges or orbitals that would open a gap can be missed."]}}